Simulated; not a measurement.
{"formula": "CaZrWO6", "space_group": "P-31c", "property": "band gap under pressure", "method": {"name": "r²SCAN, from cells of slightly less and more volume with the shape and atoms relaxed, at 0 K", "program": "dft", "known_error": "In our tests of r²SCAN on nine mostly stiff crystals without moments, the gap's dE/d ln V was on average 1.0 eV from the measured one and its dE/dP 7 meV per GPa, though a soft crystal's error per GPa can be many times that."}, "notes": ["The slopes leave out spin–orbit coupling, which can change them.", "The remaining notes are on the crystal's structure and ground state.", "In a wide-gap oxide of Ti, V, Nb, Ta, Mo or W, the gap in r²SCAN is typically 0 to 15% below the measured edge of absorption, by our tests."], "caution": "Some of these results are doubtful; see the notes after them.", "values": {"gap_slope_with_pressure_meV_per_GPa": 11.4, "gap_slope_with_log_volume_eV": -1.06, "least_direct_gap_slope_with_log_volume_eV": -0.43, "hydrostatic_bulk_modulus_GPa": 93.3}, "structure": {"cell": {"a": 5.34, "c": 9.803}, "sites": [["Ca", "2b", 0, 0, 0], ["Zr", "2c", "1/3", "2/3", 0.25], ["W", "2d", "2/3", "1/3", 0.25], ["O", "12i", 0.0238, 0.3787, 0.641]], "relaxed_in": "r²SCAN", "starting_structure": "a calculated one from the Alexandria database"}, "ground_state": {"method": "r²SCAN", "program": "dft", "energy_above_hull_meV_per_atom": 109, "band_gap_eV": 3.93, "band_gap_with_spin_orbit_eV": 3.84, "magnetic_order": "none"}, "notes_on_the_results": {"notes": ["With 2% less and more volume (steps of 0.02 in ln V), and the shape and atoms relaxed, the pressure changes by +1.97 and −1.77 GPa, which is a bulk modulus of 93.3 GPa. Each 1% of volume changes a by 0.12% and c by 0.75%.", "The r²SCAN gap changes by +21 meV when squeezed and by −21 meV when stretched, so dE/d ln V is −1.06 eV and dE/dP is 11.4 meV per GPa.", "The least direct gap changes by +8 meV when squeezed and by −9 meV when stretched, so its dE/d ln V is −0.43 eV and its dE/dP is 4.6 meV per GPa.", "A slope of under 1 eV in the volume is within the method's error, so even its sign is unsure."]}, "run_times": {"this_property": ["r²SCAN relaxation in a fixed cell, 5 runs (18 atoms, 196 k-points): from 8 s (1 step) to 15 s (4 steps) on 16 vCPUs (AMD EPYC), summing to 52 s.", "r²SCAN single point with band energies, 3 runs (18 atoms, 48 k-points, bands at 31 k-points): 13 to 15 s each on 4 vCPUs (AMD EPYC), summing to 43 s.", "Together these used 17 vCPU-minutes."]}}